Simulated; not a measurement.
{"formula": "Sr2SnS4", "space_group": "Pnma", "property": "Mössbauer parameters", "of": {"nucleus": "119Sn"}, "method": {"name": "r²SCAN+rVV10", "program": "dft", "known_error": "In our tests its isomer shifts missed 27 measured ones by 0.12 mm/s on average, and its splittings were typically a quarter off, and too large for tin(II)."}, "notes": ["The parameters are for atoms at rest. Velocities are for the γ ray of 23.87 keV. The splitting has the sign of eQVzz, for the excited level's tabulated quadrupole moment Q of −132 mb (Stone, IAEA, INDC(NDS)-0833, 2021).", "The isomer shift is against CaSnO₃ or SnO₂, from the density at the nucleus by a straight line that is fitted to the measured shifts of 27 sites. How well it ranks similar crystals hasn't been tested.", "Spin–orbit coupling is left out, which can move the gradients at and beside Sn. In our tests it moved some heavy elements' by next to nothing, and Bi's in Bi₂Se₃ by over half.", "The remaining notes are on the crystal's structure and ground state.", "The gap in r²SCAN+rVV10 is typically 20 to 30% too narrow, by our tests."], "values": {"sites": {"Sn": {"isomer_shift_mm_per_s": 1.23, "quadrupole_splitting_mm_per_s": 0.31, "Vzz_1e21_V_per_m2": -3.57, "asymmetry": 0.47, "Vzz_axis": "towards a neighbouring S"}}}, "structure": {"cell": {"a": 14.446, "b": 8.673, "c": 6.719}, "sites": [["Sr", "4a", 0, 0, 0], ["Sr", "4c", 0.2249, 0.25, 0.4839], ["Sn", "4c", 0.4049, 0.25, 0.9131], ["S", "4c", 0.058, 0.25, 0.7305], ["S", "4c", 0.4072, 0.25, 0.2661], ["S", "8d", 0.1702, 0.5337, 0.2571]], "relaxed_in": "r²SCAN+rVV10", "starting_structure": "a guess, made by putting other elements into another crystal's structure, and relaxing or resizing it with learned potentials"}, "ground_state": {"method": "r²SCAN+rVV10", "program": "dft", "energy_above_hull_meV_per_atom": 22, "magnetic_order": "none"}, "notes_on_the_results": {"notes": ["By Löwdin's projections, Sn's valence shell holds 1.11 s and 1.95 p electrons, of which the p orbital along the axis of Vzz holds 0.67 electrons, and the two across it 0.64 each on average. These counts move charge from anions to cations, so they compare only between sites with like neighbours, and to about 0.03 electron. In our tests an imbalance of under 0.2 electron followed the gradient poorly. In a few test crystals an s electron was worth about +3.6 mm/s of shift, and a p electron −0.4."]}, "run_times": {"this_property": ["r²SCAN+rVV10 single point with electric field gradients (28 atoms, 48 k-points): 20 s on 16 vCPUs (AMD EPYC).", "r²SCAN+rVV10 single point (28 atoms, 48 k-points): 25 s on 16 vCPUs (AMD EPYC).", "Together these used 12 vCPU-minutes."]}}